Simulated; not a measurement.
{"formula": "Na4U3NpN8", "space_group": "R-3m", "property": "Mössbauer parameters", "of": {"nucleus": "237Np"}, "method": {"name": "r²SCAN", "program": "dft", "known_error": "In our tests its isomer shifts missed 6 measured ones by 6 mm/s on average, of a range of 92."}, "notes": ["The parameters are for atoms at rest. They are calculated with harder PAW data than usual. Velocities are for the γ ray of 59.54 keV. The coupling is eQVzz, for the ground level's tabulated quadrupole moment Q of +3886 mb (Stone, IAEA, INDC(NDS)-0833, 2021).", "The isomer shift is against NpAl₂, from the density at the nucleus by a straight line that is fitted to the measured shifts of 6 sites. So few sites, of which only one is in a metal, make the known error itself unsure. The one of Np(VI) was missed by 16 mm/s when it was left out of the fit. We haven't compared this nucleus's calculated couplings with measured ones.", "Spin–orbit coupling is left out, which can move the gradients at and beside U and Np. In our tests it moved some heavy elements' by next to nothing, and Bi's in Bi₂Se₃ by over half.", "The gradients are those of the magnetic state, whose order, uneven filling of the orbitals or slight distortion can give a site a gradient or an asymmetry that the structure's symmetry forbids.", "The remaining notes are on the crystal's structure and ground state.", "A partly filled 5f shell has several states in r²SCAN, and a calculation can end in one that is up to 0.1 eV per atom above the lowest, with another gap and another ranking of the magnetic orders. In our tests against measurement, r²SCAN bound U₂N₃ too strongly, by 0.12 to 0.15 eV per atom, though it had UN's formation energy right.", "The ground state's moments on uranium and neptunium are the spins alone, without the orbital moments that spin–orbit coupling brings. The real moments on uranium and neptunium, and their order, may be quite different, or they may vanish.", "r²SCAN puts the filled 5f levels of uranium and neptunium too high and the empty ones too low, so the real gap may be much wider than r²SCAN's.", "The ground state's two gaps alone don't show whether spin–orbit coupling has inverted the bands.", "With spin–orbit coupling a gap in r²SCAN is usually too narrow, unless the bands are inverted, so it needn't be nearer the real one than the gap without.", "r²SCAN can choose the wrong magnetic order, or give one to a crystal that really has none."], "caution": "The crystal's structure or ground state is in some doubt; see the notes after the results.", "values": {"sites": {"Np": {"isomer_shift_mm_per_s": -9, "quadrupole_coupling_mm_per_s": null}}}, "structure": {"cell": {"a": 7.035, "c": 16.824}, "sites": [["Na", "3a", 0, 0, 0], ["Na", "9e", 0.5, 0, 0], ["U", "9d", 0.5, 0, 0.5], ["Np", "3b", 0, 0, 0.5], ["N", "6c", 0, 0, 0.2288], ["N", "18h", 0.1604, 0.8396, 0.1059]], "relaxed_in": "r²SCAN", "starting_structure": "a calculated one from the Alexandria database"}, "ground_state": {"method": "r²SCAN", "program": "dft", "energy_above_hull_meV_per_atom": 7, "magnetic_order": "ferromagnetic", "kind_of_order_is_decided_in_this_method": false}, "notes_on_the_results": {"notes": ["At Np the calculation gives a quadrupole coupling eQVzz of +168.10 mm/s, from Vzz = +85.9 along c and η = 0.07, with Vzz in 10²¹ V/m².", "No quadrupole coupling is given as a value, since the f shell may be partly filled, and this calculation can't be relied on for which of its orbitals are filled.", "No hyperfine field is given, since at Np it usually comes mostly from the 5f electrons' orbital moment, which needs spin–orbit coupling.", "The remaining notes are on the crystal's structure and ground state.", "A distortion to a lower symmetry strains the crystal by up to 0.3% and shifts atoms by up to 0.06 Å, which is averaged out in the structure that is given."]}, "run_times": {"this_property": ["r²SCAN single point with electric field gradients (32 atoms, 512 k-points, spin-polarised, 800 eV cutoff): 65 min on 32 vCPUs (Intel Xeon)."]}}